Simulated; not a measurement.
{"formula": "ZnO", "space_group": "P3m1", "property": "refractive index and optical absorption", "method": {"name": "r²SCAN by independent particles, moved to HSE06's gap, without excitons, local fields, phonons or spin–orbit coupling", "program": "dft", "known_error": "In our tests on 54 crystals with direct gaps over 1.2 eV, it missed the refractive index measured below the gap by 3% on average, while Abbe numbers were about a quarter too high, and absorption near the edge was often only half the measured."}, "notes": ["The onsets share the error of HSE06's gap. In our tests on 31 oxides and halides of Zn, Cd, Ga, In, Ge, Sn or Sb, HSE06's gap was nearly always narrower than the measured one, by 0.55 eV on average.", "The remaining notes are on the crystal's structure and ground state.", "The gap of an oxide of Zn, Cd, In or tetravalent Sn in r²SCAN is often half the real one."], "caution": "Some of these results are doubtful; see the notes after them.", "structure": {"cell": {"a": 3.225, "c": 13.102}, "sites": [["Zn", "1a", 0, 0, 0], ["Zn", "1a", 0, 0, 0.3995], ["Zn", "1b", "1/3", "2/3", 0.1998], ["Zn", "1b", "1/3", "2/3", 0.5996], ["Zn", "1c", "2/3", "1/3", 0.7998], ["O", "1a", 0, 0, 0.2491], ["O", "1a", 0, 0, 0.8492], ["O", "1b", "1/3", "2/3", 0.0494], ["O", "1b", "1/3", "2/3", 0.4488], ["O", "1c", "2/3", "1/3", 0.649]], "relaxed_in": "r²SCAN", "starting_structure": "a calculated one from the Open Quantum Materials Database"}, "values": {"refractive_index_at_long_wavelengths": 1.95, "electronic_permittivity": 3.82, "refractive_index_at_589_nm": 2.08, "birefringence_at_long_wavelengths": 0.004, "birefringence_at_589_nm": 0.0, "abbe_number": null, "onset_of_direct_absorption_at_1_per_μm_eV": 2.46, "onset_above_band_gap_eV": 0.01, "onset_of_direct_absorption_at_10_per_μm_eV": 3.1, "direct_absorption_at_589_nm_per_μm": 0, "efficiency_of_an_ideal_solar_cell_0.5_μm_thick_by_direct_absorption_percent": 13.2}, "measured": ["Measured on ZnO (wurtzite, P63mc): electronic permittivity 3.7 (298 K).", "Measured on ZnO (P63mc): electronic permittivity 3.7.", "Measured on ZnO (wurtzite, P63mc): electronic permittivity 3.72 (low temperature).", "Measured on ZnO (P63mc): refractive index 2.02 (average, white pigment).", "Measured on ZnO (zincite, P63mc): refractive index 2.004 (at 589 nm, single value).", "Measured on ZnO (zincite, P63mc): refractive index 2.013 (at 589 nm).", "Measured on ZnO (zincite, P63mc): size of the birefringence 0.016 (at 589 nm, uniaxial positive).", "Measured on ZnO (zincite, P63mc): size of the birefringence 0.016 (at 589 nm, natural crystal, 99.63% ZnO)."], "ground_state": {"method": "r²SCAN", "program": "dft", "energy_above_hull_meV_per_atom": 6, "magnetic_order": "none"}, "notes_on_the_results": {"notes": ["Every transition is moved up by 1.28 eV, which makes the least direct gap 2.45 eV, as in HSE06. That is also its band gap.", "The transition across r²SCAN's least direct gap, at Γ, is allowed: its Kane energy 2|p|²/m is 3.12 eV, as a mean over polarisations (4.7 across c and 0.00 along c). That is summed over the 2 transitions within about 0.03 eV of the lowest. Another strong transition lies only 0.04 eV higher, and isn't counted.", "The polarisations' onsets lie close together: their spread, from where one reaches 1 per μm to where all do, is 0.04 eV.", "The index rises by 0.2264 from 656 to 486 nm, for an Abbe number of 4.8, which doesn't count, since the crystal absorbs at or near those wavelengths.", "Sunlight (AM1.5G) offers 6.8 mA/cm² above the band gap of 2.45 eV, of which a film 500 nm thick on a mirror, with no reflection at its front, absorbs 6.7. With only the radiative loss of a perfect absorber with that gap, a film's efficiency would be 13.2%. That is as uncertain as the absorption near the edge.", "The shift exceeds the gap that it corrects, so the strength of the absorption near the edge is uncertain.", "The remaining notes are on the crystal's structure and ground state.", "The crystal lies 6 meV per atom above another structure of this formula, a measured one (COD 2300450) in space group P6_3mc."]}, "run_times": {"this_property": ["HSE06 single point (10 atoms, 162 k-points): 14 s on 16 vCPUs (AMD EPYC).", "r²SCAN single point with independent-particle optics, 2 runs (10 atoms, 225 k-points): 16 s (1 k-point for the optics, 14 empty bands) and 4.0 min (28 empty bands) on 4 vCPUs (AMD EPYC).", "Together these used 21 vCPU-minutes."]}}